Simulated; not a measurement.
{"formula": "LaPt2Si2", "space_group": "P4/nmm", "property": "phonon-limited electrical resistivity", "method": {"name": "An attempt at harmonic phonons and their coupling to the electrons by linear response in r²SCAN, without spin–orbit coupling", "program": "dft", "known_error": "In our tests, several metals that have been made had an imaginary phonon in PBEsol, and of the 48 that didn't, three had one in r²SCAN."}, "values": {"resistivity_300K_microohm_cm": null}, "structure": {"origin_choice": 2, "cell": {"a": 4.311, "c": 9.848}, "sites": [["La", "2c", 0.25, 0.25, 0.2565], ["Pt", "2a", 0.75, 0.25, 0], ["Pt", "2c", 0.25, 0.25, 0.6198], ["Si", "2b", 0.75, 0.25, 0.5], ["Si", "2c", 0.25, 0.25, 0.8718]], "relaxed_in": "r²SCAN", "starting_structure": "a calculated one from the Materials Project"}, "ground_state": {"method": "r²SCAN", "program": "dft", "energy_above_hull_meV_per_atom": 0, "magnetic_order": "none"}, "notes_on_the_results": {"notes": ["No value is given. In r²SCAN it has an imaginary harmonic phonon, of 4.1i meV at q = (0.25, 0.25, 0.5) in the reciprocal axes of the cell that is given. The crystal may distort, or be held by its atoms' own motion, or the functional may be wrong. A mode this small can also come from too few k-points. In that phonon, Pt has 79% of the atoms' mean square displacement and Si 21%. That displacement is 100% in the plane of a and b. Of the mean square motion between Pt and its nearest neighbours (Si), 15% is along the bonds and the rest across them. Spin–orbit coupling is left out, which may matter with Pt."]}, "run_times": {"this_property": ["r²SCAN single point, 2 runs (10 atoms): 6 s (64 k-points) and 13 s (486 k-points) on 4 vCPUs (AMD EPYC).", "r²SCAN relaxation (10 atoms, 196 k-points, 3 steps): 14 s on 4 vCPUs (AMD EPYC).", "r²SCAN DFPT electron–phonon coupling with its ground state, Boltzmann resistivity and Eliashberg equations, stopped early after an imaginary phonon (10 atoms, 216 k-points, 8-point q-mesh): 94 s on 60 vCPUs (Intel Xeon).", "Together these used 96 vCPU-minutes."]}}